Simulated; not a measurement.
{"step": "HCl* → Cl* + H*", "covered_by": "Cl*, 11 in the cell, or 9.9 a nm²", "face": "CoSi₂(111)", "about": "Part of a network of reactions for the thermal atomic layer deposition of CoSi2 on itself. The slab was cut from the crystal at rev-vdW-DF2's lattice (a = 5.349 Å), and is 10.7 Å thick, with its lowest 50% of atoms held and Si outermost. In rev-vdW-DF2 it had the lowest surface energy of 18 endings of 9 low-index faces that aren't polar, each in its smallest cell, at chemical potentials midway between those of the film's equilibria with its two neighbouring solids. In rev-vdW-DF2's tests of this slab with Cl, CO and an adatom, a finer k-mesh than the energies' moved an energy of adsorption by up to 0.02 eV (1.6%), a wider cell (where the site was the same) by 0.01 eV (1.2%), and more held layers by 0.09 eV (7.5%), where the percentages are of those energies' mean size.", "method": "Plane-wave PAW DFT in our DFT code. rev-vdW-DF2 made the structures and vibrations, from starts that learned potentials proposed, and r²SCAN+rVV10, optB88-vdW and RPBE are single points on those structures. optB88-vdW is close kin to rev-vdW-DF2, so their agreement shows little. RPBE has no dispersion, so it binds large fragments too weakly, to the slab and to each other. A star marks what is adsorbed. Energies are electronic, with no zero-point energy unless they say so. PET-MAD ran with D3 dispersion. The slab is Co36Si72, with its lowest 54 atoms held, in a cell of 1.12 nm² by 27.5 Å, with a dipole correction. Its k-mesh is 2×2 shifted for structures and 3×3 shifted for energies, which are extrapolated from a Gaussian smearing of 0.2 eV. Each energy had a search for lower electronic states. rev-vdW-DF2's also tested for a magnet, and the other methods have spin only where it found one. In a bond or a structure the slab's atoms are marked (s) and the layer's (l), and z is from the slab's highest atom under the layer alone. Atoms count as bonded within 1.22 times the sum of their covalent radii plus 0.1 Å, and hollows of different stacking aren't told apart. Wavenumbers are with the slab held still, so by the reduced mass the stretch of a bond to one of its atoms is too low, by up to about half where that atom is much the lighter. The layer is held still too, so the stretch of a heavy atom's bond to one of its light atoms can be several times too low. The layer's copies are spectators, and whatever the equation names is added to them. Every structure has that same count, which stay whole on the slab but are arranged anew, and its energy is taken against the layer alone, as its own search arranged it, which needn't be the lowest way. What is added can squeeze the spectators into the rest of a small cell, which can cost more than on a wide face at this coverage. Only a metal atom that is added, bare or in a complex, may bond to spectators, and not if one of its ligands is their like. Any other bond to one counts as another species, and so as another step. Whether such a layer would form, or last at a process's temperature, isn't tested here. Each reactant and product is at its lowest found, in a cell of its own with the whole layer.", "the_layer_alone_in_rev-vdW-DF2": {"copies_by_their_bonds": {"Cl to 1 Si": 9, "Cl to 1 Co and 1 Si": 2}, "it_rebuilds_the_face": "It moves atoms of the slab by up to about 1.5 Å."}, "search": "The learned potential PET-MAD began 18 scans and 40 guesses with the bonds half made, tried tops in 80 further arrangements of the spectators, and refined the lowest. DFT tried 3 of its lowest paths, and a lower one may exist. Moves between sites, of the spectators too, are taken to be faster than the step.", "known_errors": ["Against 15 barriers of small molecules on Ru, Rh, Ir and NiAl, derived from measurements (three are those of functionals that match molecular beams, one of them RPBE), the mean absolute error was 0.41 eV (46% of the mean size) in rev-vdW-DF2, 0.50 (55%) in r²SCAN+rVV10, 0.35 (39%) in optB88-vdW and 0.16 (18%) in RPBE. On average rev-vdW-DF2 put the 7 from the gas 0.56 eV (77%) too low, the 5 splittings on the surface 0.29 eV (31%) too low and the 3 recombinations 0.28 eV (22%) too high. In rev-vdW-DF2, 29 differences between them of over 0.2 eV (0.87 on average) were 58% off, and 86% had the right sign. So rev-vdW-DF2 missed our pass mark (0.2 eV and 25%, with differences under 50% off and 85% right in sign). RPBE met it. Trends between faces are barely tested. No measured case had a halogen, a precursor or a large ligand, or was on Mo or a silicide.", "That check is of clean faces. Among spectators only two values were checked, water's binding among O on Ru and CO's barrier to burning among O on Rh (with 0.44 of a layer, against the measured 0.5), and the mean absolute error was 0.18 eV (20% of the mean size) in rev-vdW-DF2, 0.33 (37%) in r²SCAN+rVV10, 0.18 (21%) in optB88-vdW and 0.27 (30%) in RPBE. These are too few for a pass.", "A lower arrangement may exist. A fragment that is no step's reactant has seldom had such a start.", "Of 161 random states and tops on covered faces, a search twice as long from another seed found one lower by over 0.1 eV for 29 (18%), by 1.12 eV at most, and only a higher one for 25. It found one for 1 of the 2 that had none.", "In 14 random cases with no spin in the narrower cells, VASP's r²SCAN+rVV10 gave the saddles' heights over their two ends within 0.008 eV of this program's on average (1.0% of their mean size), and 0.04 eV at worst."], "outcome": "The top is a saddle that was converged on DFT's forces, with a negative curvature along its mode. DFT relaxations from its two sides gave the structures before and after it. Those could stop at 0.05 eV/Å, so either may be a shelf and no true minimum.", "top_above_the_reactants_eV": {"covered": {"rev-vdW-DF2": 1.09, "r²SCAN+rVV10": 1.18, "optB88-vdW": 1.17, "RPBE": 1.66, "range": "0.57 eV, 45% of their mean size (0.09 eV without RPBE)"}, "clean": {"rev-vdW-DF2": 0.22, "r²SCAN+rVV10": 0.22, "optB88-vdW": 0.27, "RPBE": 0.37}}, "top_above_the_free_molecule_eV": {"covered": {"r²SCAN+rVV10": 0.92, "optB88-vdW": 0.89, "RPBE": 1.72, "signs": "agree"}, "clean": {"rev-vdW-DF2": 0.0, "r²SCAN+rVV10": 0.0, "optB88-vdW": 0.02, "RPBE": 0.37}}, "top_above_the_products_eV": {"covered": {"rev-vdW-DF2": 1.32, "r²SCAN+rVV10": 1.09, "optB88-vdW": 1.59, "RPBE": 1.39, "range": "0.50 eV, 37% of their mean size (0.50 eV without RPBE)"}, "clean": {"rev-vdW-DF2": 1.29, "r²SCAN+rVV10": 1.6, "optB88-vdW": 1.28, "RPBE": 1.18}}, "reaction_energy_eV": {"covered": {"r²SCAN+rVV10": 0.09, "optB88-vdW": -0.41, "RPBE": 0.27, "signs": "differ"}, "clean": {"rev-vdW-DF2": -1.07, "r²SCAN+rVV10": -1.38, "optB88-vdW": -1.01, "RPBE": -0.81}}, "rise_of_the_top_from_the_clean_face_eV": {"r²SCAN+rVV10": 0.93, "optB88-vdW": 0.87, "RPBE": 1.35, "signs": "agree"}, "rates": {"about": "By transition-state theory, at kT/h over the highest in free energy of the top and the two sides, with no tunnelling, diffusion or count of equivalent paths. Where two fragments meet, a constant is per site, and is to be multiplied by both coverages. The adsorbate's atoms vibrate harmonically on a rigid slab, with imaginary modes and those under 50 cm⁻¹ raised to that, which understates the entropy of what is loosely bound. They leave out the layer's own vibrations and the entropy of its arrangements.", "°C": [200, 300, 400], "forward": {"rev-vdW-DF2_zero_point_change_to_the_top_eV": -0.08, "rev-vdW-DF2_prefactor_over_the_top_at_300_°C_per_s": "1.8e+11", "log10_rate_constant_per_s": {"rev-vdW-DF2": [0.5, 2.3, 3.7], "r²SCAN+rVV10": [-0.4, 1.6, 3.0], "optB88-vdW": [-0.4, 1.6, 3.1], "RPBE": [-5.5, -2.6, -0.6], "range": [6.0, 4.9, 4.3], "range_without_RPBE": [0.9, 0.7, 0.7]}}, "backward": {"rev-vdW-DF2_zero_point_change_to_the_top_eV": -0.11, "rev-vdW-DF2_prefactor_over_the_top_at_300_°C_per_s": "1.0e+13", "log10_rate_constant_per_s": {"rev-vdW-DF2": [0.0, 2.3, 4.0], "r²SCAN+rVV10": [2.4, 4.3, 5.7], "optB88-vdW": [-2.8, 0.0, 2.0], "RPBE": [-0.7, 1.7, 3.5], "range": [5.2, 4.3, 3.7], "range_without_RPBE": [5.2, 4.3, 3.7]}}, "from_the_gas": {"about": "Of an ideal gas that is trapped at every collision, and then either leaves or takes this step, on 15 sites a nm². It assumes a free way to where the path begins, which may be a ready hole in the layer, so the real chance may be orders of magnitude lower.", "collisions_per_site_and_s_at_10_Pa": [13000.0, 12000.0, 11000.0], "log10_chance_per_collision_if_the_way_in_is_free": {"rev-vdW-DF2": [-11.5, -9.9, -8.8], "r²SCAN+rVV10": [-12.2, -10.5, -9.3], "optB88-vdW": [-11.8, -10.2, -9.0], "RPBE": [-20.7, -17.5, -15.2], "range": [9.2, 7.6, 6.4], "range_without_RPBE": [0.7, 0.6, 0.5]}}}, "in_rev-vdW-DF2": {"apart": {"HCl*": "it lies clear of the slab", "Cl*": "Cl to 1 Si", "H*": "H to 1 Co and 1 Si"}, "along_the_path": {"before": {"eV_against_the_top_on_the_structures_mesh": -1.08, "parting_Cl1–H2_Å": 1.3, "bonded": "it lies clear of the slab"}, "top": {"eV_against_the_top_on_the_structures_mesh": 0.0, "parting_Cl1–H2_Å": 1.55, "bonded": "Cl to 1 Si"}, "after": {"eV_against_the_top_on_the_structures_mesh": -0.98, "parting_Cl1–H2_Å": 2.69, "bonded": "Cl to 1 Si; H to 1 Co and 1 Si"}}, "at_the_top": {"bonds_to_the_slab_Å": {"Cl1–Si(s)": [2.58]}, "own_bonds_Å": {"Cl1–H2": 1.55}, "bader_charge_e": -0.27, "bader_charges_e": {"Cl1": -0.41, "H2": 0.14}, "work_function_eV": {"the_layer_alone": 5.72, "with_it": 5.83}, "wavenumbers_cm-1": "780i 150 170 227 647 912", "to_the_nearest_spectators_Å": ["Cl1–Cl(l) 2.98", "Cl1–Cl(l) 3.09", "Cl1–Cl(l) 3.18"], "structure_Å": "Cl1 0.00 0.00 1.98; H2 1.09 -0.07 0.88; Si(s) -0.22 -1.12 -0.33; Cl(l) -0.32 -2.79 0.99; Cl(l) -2.34 1.93 1.42; Cl(l) 0.69 2.89 0.86"}}, "notes_on_the_results": {"doubts": ["HCl*, with the layer, moves an atom of the slab by about 1.22 Å, so it doesn't simply lie on the face as that was cut.", "Cl*, with the layer, moves an atom of the slab by about 1.14 Å, so it doesn't simply lie on the face as that was cut.", "H*, with the layer, moves an atom of the slab by about 1.44 Å, so it doesn't simply lie on the face as that was cut.", "The top, with the layer, moves an atom of the slab by about 1.24 Å, so it doesn't simply lie on the face as that was cut.", "The top is taken against the reactant's rearranged layer too."]}, "run_times": ["a search for a fragment's layers with the learned potential PET-MAD (126 atoms): 2,509 s on 16 vCPUs (AMD EPYC).", "anneals by molecular dynamics, and relaxations with a learned potential, and not DFT (119 atoms): 93 s on one shared H100.", "relaxations with a learned potential, and not DFT (119 atoms): 2 s on one shared H100.", "rev-vdW-DF2 relaxation of a slab in our DFT code, 5 runs (119 atoms): 112 to 269 s each on 16 vCPUs (AMD EPYC, Intel Xeon).", "rev-vdW-DF2 single point on a slab in our DFT code, with a search for lower electronic states, 5 runs (119 to 121 atoms): 51 to 998 s each on 16 vCPUs (AMD EPYC, Intel Xeon).", "a search for a fragment's poses with the learned potential PET-MAD (110 atoms): 267 s on 16 vCPUs (AMD EPYC).", "a search for a step's saddles with the learned potential PET-MAD, 2 runs (110 to 121 atoms): 2,189 to 2,863 s each on 16 vCPUs (AMD EPYC).", "a search for a fragment's poses among spectators with the learned potential PET-MAD (121 atoms): 1,061 s on 16 vCPUs (AMD EPYC).", "rev-vdW-DF2 search for a saddle and its ends in our DFT code, with the learned potential PET-MAD choosing the steps (121 atoms): 2,042 s on 16 vCPUs (AMD EPYC).", "r²SCAN+rVV10 single point on a slab in our DFT code, with a search for lower electronic states, 3 runs (119 to 121 atoms): 177 to 250 s each on 16 vCPUs (AMD EPYC, Intel Xeon).", "optB88-vdW single point on a slab in our DFT code, with a search for lower electronic states, 3 runs (119 to 121 atoms): 46 to 150 s each on 16 vCPUs (AMD EPYC, Intel Xeon).", "RPBE single point on a slab in our DFT code, with a search for lower electronic states, 3 runs (119 to 121 atoms): 59 to 143 s each on 16 vCPUs (AMD EPYC, Intel Xeon).", "rev-vdW-DF2 force constants of an adsorbate by finite differences in our DFT code (121 atoms): 170 s on 16 vCPUs (AMD EPYC)."]}